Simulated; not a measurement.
{"formula": "GdLuCu2O2S2", "space_group": "P4mm", "property": "electric field gradients and quadrupole couplings", "method": {"name": "r²SCAN", "program": "dft", "known_error": "In our tests on 74 crystals, none a known magnet or with a U, 83 quadrupole couplings lay typically 10% from the measured ones, but small ones can be far off, and in four salts with nearly degenerate d orbitals Fe's Mössbauer splittings were mostly 1.6 to 3 times too large."}, "notes": ["The gradients are for atoms at rest. Vzz is the tensor's principal value of largest size. A coupling is the size of eQVzz/h, for the isotope's tabulated quadrupole moment Q (Stone, IAEA, INDC(NDS)-0833, 2021). A site's number counts its element's sites in the structure's order.", "Spin–orbit coupling is left out, which can move the gradients at and beside Gd and Lu. In our tests it moved some heavy elements' by next to nothing, and Bi's in Bi₂Se₃ by over half.", "The gradient at Gd is less sure than the known error says: in our tests on three metals, Gd's was 0.4 to 1.6 times the measured one.", "The gradients are those of the magnetic state, whose order, uneven filling of the orbitals or slight distortion can give a site a gradient or an asymmetry that the structure's symmetry forbids. Where it makes a site's atoms differ, the largest is given. An NQR line leaves out the hyperfine field of that order, which would split it.", "The remaining notes are on the crystal's structure and ground state.", "The gap in r²SCAN is typically 20 to 30% too narrow, by our tests.", "r²SCAN can choose the wrong magnetic order, or give one to a crystal that really has none."], "caution": "Some of these results are doubtful; see the notes after them.", "values": {"sites": {"Gd": {"Vzz_1e21_V_per_m2": 9.47, "asymmetry": 0.0, "isotope": "155Gd", "quadrupole_coupling_size_MHz": 291, "highest_NQR_line_MHz": 145}, "Lu": {"Vzz_1e21_V_per_m2": 21.8, "asymmetry": 0.0, "isotope": "175Lu", "quadrupole_coupling_size_MHz": 1842, "highest_NQR_line_MHz": 395}, "Cu": {"Vzz_1e21_V_per_m2": 0.71, "asymmetry": 0.53, "Vzz_axis": "at right angles to c", "isotope": "63Cu", "quadrupole_coupling_size_MHz": 3.77, "highest_NQR_line_MHz": 1.97}, "O": {"Vzz_1e21_V_per_m2": -1.18, "asymmetry": 0.97, "isotope": "17O", "quadrupole_coupling_size_MHz": 0.733, "highest_NQR_line_MHz": 0.195}, "S1": {"Vzz_1e21_V_per_m2": -1.08, "asymmetry": 0.0, "isotope": "33S", "quadrupole_coupling_size_MHz": 1.81, "highest_NQR_line_MHz": 0.905}, "S2": {"Vzz_1e21_V_per_m2": 0.28, "asymmetry": 0.0, "isotope": "33S", "quadrupole_coupling_size_MHz": 0.463, "highest_NQR_line_MHz": 0.232}}}, "structure": {"cell": {"a": 3.794, "c": 8.34}, "sites": [["Gd", "1a", 0, 0, 0], ["Lu", "1b", 0.5, 0.5, 0.2748], ["Cu", "2c", 0.5, 0, 0.6366], ["O", "2c", 0.5, 0, 0.1464], ["S", "1a", 0, 0, 0.465], ["S", "1b", 0.5, 0.5, 0.8146]], "relaxed_in": "r²SCAN", "starting_structure": "a calculated one from the Open Quantum Materials Database"}, "ground_state": {"method": "r²SCAN", "program": "dft", "energy_above_hull_meV_per_atom": 42, "magnetic_order": "antiferromagnetic"}, "notes_on_the_results": {"notes": ["By Löwdin's projections, Cu's d orbitals hold 9.82 electrons, and dxy + dx²−y² − (dxz + dyz)/2 − dz² is 0.00, with z along the axis of Vzz. These counts move charge from anions to cations, so they compare only between sites with like neighbours, and to about 0.03 electron. A positive imbalance makes Vzz more positive, but uneven p orbitals, which aren't counted, often outweigh it.", "Where the asymmetry is near 1, Vzz's sign and axis say little."]}, "run_times": {"this_property": ["r²SCAN single point with electric field gradients (16 atoms, 150 k-points, spin-polarised): 84 s on 4 vCPUs (Intel Xeon).", "r²SCAN single point (16 atoms, 150 k-points, spin-polarised): 99 s on 4 vCPUs (Intel Xeon).", "Together these used 12 vCPU-minutes."]}}